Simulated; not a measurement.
{"formula": "CsHoZnTe3", "space_group": "Cmcm", "property": "relaxed structure and ground state", "method": {"name": "PBE0", "program": "our DFT code", "in_general": "The crystal is relaxed with density functional theory in our DFT code, a plane-wave PAW code, using PBE0, a hybrid functional with a quarter of exact exchange, with spin. DFT starts from a learned potential's guess (PET-MAD or PET-OMat) where that lies near the starting structure, and from the starting structure too where the guess goes far. A few collinear magnetic orders are tried wherever a moment survives, and the relaxation keeps the starting symmetry unless such an order lowers it. All this is at 0 K, for perfectly ordered crystals, without zero-point energy, spin–orbit coupling, a Hubbard U or long-range dispersion forces. Here r²SCAN relaxes each crystal first and searches its magnetic orders. PBE0 then relaxes it again on a coarser k-mesh, and its energy is corrected to the usual mesh by the change that r²SCAN shows between the two. In HSE06, where we tested it, that leaves an error of about 2 meV per atom in an insulator, and up to 20 in a metal. Where both functionals give a crystal no moments and a gap of over 0.15 eV, and r²SCAN shows that the coarser mesh displaces its structure, that is corrected in the same way.", "caveats": ["PBE0 is meant for wide gaps. In our tests, those that it put under 5 eV were 0.5 eV too wide on average, though ZnO's and AgCl's were a little too narrow.", "Holding 4f in the core can leave false steps in formation energy against La and Lu, which keep it in the valence. We haven't measured them in PBE0. A frozen 4f shell overstates the lanthanides' contraction. In our r²SCAN tests against measured cells, insulators' volumes were typically 2% too large with Pr or Nd and 1 to 2% too small with Dy to Tm, against 0.5% too large with Y, La or Lu.", "Spin–orbit coupling, which is left out, may narrow this gap. In our tests on 257 tellurides, pooled over methods from PBE and r²SCAN to hybrids and G₀W₀, it took 0.2 eV off the gap in the median, and up to 0.6.", "Our PAW files hold the 4f electrons of Ho in the core, as those of a trivalent ion, so its 4f moments and levels are left out unless a method treats that shell by name."]}, "notes": ["Ho is calculated as trivalent, with its 4f electrons held in the core, so their moment and levels are left out. Its PAW file is pslibrary's, regenerated by Quantum ESPRESSO 7.5's atomic code with an added f projector that was set by agreement with VASP.", "Holding 4f in the core can leave false steps in formation energy against La and Lu, which keep it in the valence. We haven't measured them in PBE0. A frozen 4f shell overstates the lanthanides' contraction. In our r²SCAN tests against measured cells, insulators' volumes were typically 2% too large with Pr or Nd and 1 to 2% too small with Dy to Tm, against 0.5% too large with Y, La or Lu."], "values": {"volume_Å3_per_atom": 36.85, "density_g_per_cm3": 5.6, "band_gap_eV": 2.8, "least_direct_gap_eV": 2.8, "magnetic_order_without_4f_moments": "none"}, "structure": {"cell": {"a": 4.412, "b": 17.195, "c": 11.658}, "sites": [["Cs", "4c", 0, 0.2529, 0.25], ["Ho", "4a", 0, 0, 0], ["Zn", "4c", 0, 0.5359, 0.25], ["Te", "4c", 0, 0.9404, 0.25], ["Te", "8f", 0, 0.3822, 0.5582]], "relaxed_in": "PBE0", "starting_structure": "a measured one from the Crystallography Open Database", "before_relaxation": {"space_group": "Cmcm", "cell": {"a": 4.376, "b": 16.721, "c": 11.582}, "sites": [["Cs", "4c", 0, 0.2555, 0.25], ["Ho", "4a", 0, 0, 0], ["Zn", "4c", 0, 0.5397, 0.25], ["Te", "4c", 0, 0.9411, 0.25], ["Te", "8f", 0, 0.3776, 0.556]]}}, "measured": ["Measured at 153 K: a = 4.376 Å, b = 16.721 Å and c = 11.582 Å (Yao et al., Inorganic Chemistry, 2004; COD 4312035). The relaxed volume is 4.4% larger. In the measured cell, the relaxed fractional coordinates put every atom within 0.09 Å of its measured place."], "notes_on_the_results": {"notes": ["Relaxed CsHoZnTe₃: space group Cmcm, 12 atoms in the primitive cell, 36.85 Å³ per atom, 5.60 g/cm³", "Neighbours: Cs has 8 Te (6 at 3.91 and 2 at 4.22 Å). Ho has 6 Te (4 at 3.07 and 2 at 3.09 Å) [HoTe₆ octahedron]. Zn has 4 Te (2 at 2.64 and 2 at 2.75 Å) [ZnTe₄ tetrahedron, angles 107 to 116°]. Te1 has 2 Zn at 2.75 Å (107° apart), 2 Ho at 3.09 Å and 2 Cs at 3.91 Å. Te2 has 1 Zn at 2.64 Å, 2 Ho at 3.07 Å and 3 Cs (2 at 3.91 and 1 at 4.22 Å). The shortest Ho–Zn distance is 3.71 Å.", "Formation energy: −1.312 eV per atom, from bcc Cs (space group Im-3m), hcp Ho (space group P6_3/mmc, with weak ferrimagnetic 5d moments in PBE0), hcp Zn (space group P6_3/mmc) and trigonal Te (space group P3_121).", "Magnetism: no moments. Ho's 4f moment is left out, since its 4f electrons are held in the core.", "r²SCAN had relaxed the crystal to 36.56 Å³ per atom.", "Band gap (PBE0): 2.80 eV, direct, at Γ. Spin–orbit coupling, which is left out, may narrow this gap. In our tests on 257 tellurides, pooled over methods from PBE and r²SCAN to hybrids and G₀W₀, it took 0.2 eV off the gap in the median, and up to 0.6. On this structure r²SCAN's gap is 1.79 eV, and direct. PBE0 is meant for wide gaps. In our tests, those that it put under 5 eV were 0.5 eV too wide on average, though ZnO's and AgCl's were a little too narrow."]}, "run_times": {"this_calculation": ["Our DFT code, r²SCAN single point, 3 runs (12 atoms): from 9 s (20 k-points) to 17 s (120 k-points) on 4 vCPUs (AMD EPYC), summing to 43 s.", "Our DFT code, r²SCAN relaxation (12 atoms, 24 k-points, 6 steps): 19 s on 4 vCPUs (AMD EPYC).", "Our DFT code, r²SCAN relaxation (12 atoms, 120 k-points, 3 steps): 8 s on 16 vCPUs (AMD EPYC).", "Our DFT code, PBE0 relaxation (12 atoms, 20 k-points, 6 steps): 6.7 min on 16 vCPUs (AMD EPYC).", "Our DFT code, r²SCAN single point with band energies (12 atoms, 24 k-points, bands at 48 k-points): 7 s on 16 vCPUs (AMD EPYC).", "Our DFT code, r²SCAN single point with band energies (12 atoms, 24 k-points, bands at 4 k-points): 15 s on 4 vCPUs (AMD EPYC).", "Our DFT code, PBE0 single point with band energies (12 atoms, 24 k-points, bands at 1 k-point): 2.2 min on 16 vCPUs (Intel Xeon).", "Together these used 2.5 vCPU-hours."]}}